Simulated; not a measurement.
{"formula": "Rb3K3CrCl8", "space_group": "C2/m", "property": "effective masses", "method": {"name": "r²SCAN+U+rVV10 without spin–orbit coupling or phonons, as the bare bands' conductivity masses, averaged over each edge's carriers at 300 K", "program": "The DFT code and BoltzTraP2 26.3.1"}, "notes": ["A carrier's mass is the harmonic mean over directions.", "The distance to the next band is the least at one k-point, among the states within 0.1 eV of the edge.", "A density-of-states mass is that of one band with both spins which would hold as many carriers.", "The moments are held in their order, which a real crystal may have lost at 300 K. Another order, even of nearly the same energy, can halve or double a heavy mass.", "Values are capped at 50 mₑ. A heavier mass is only rough, and the interpolation's noise can make it far too light.", "These masses can depend strongly on the U, and with the same U two codes differed by a quarter in one of our tests. Real carriers in such a crystal may hop as small polarons, which are left out.", "Coordinates of k are in the reciprocal axes of the conventional cell.", "The remaining notes are on the crystal's structure and ground state.", "In our tests on five chlorides and bromides, the gap in r²SCAN with a U was up to 1.5 eV too narrow.", "r²SCAN+U+rVV10 can choose the wrong magnetic order, or give one to a crystal that really has none.", "With a U, an order of the d orbitals can distort a crystal far more than it really does."], "caution": "Some of these results are doubtful; see the notes after them.", "values": {"electron_mass_mₑ": 9.8, "electron_masses_by_direction_mₑ": {"along b": 5.3, "along c": 8.5, "normal to the bc plane": "over 50"}, "electron_density_of_states_mass_mₑ": 5.8, "effective_density_of_conduction_states_at_300_K_per_cm3": 3.5e+20, "conduction_bottom_at": "zone-boundary point k = (0.5, 0.5, −0.5)", "distance_to_the_next_conduction_band_of_its_spin_eV": 1.13, "distance_to_the_conduction_bottom_of_the_other_spin_eV": 1.34, "hole_mass_mₑ": 40, "hole_masses_by_direction_mₑ": {"at 13° from a": 23, "along b": "over 50", "at 13° from the normal to the ab plane": "over 50"}, "hole_density_of_states_mass_mₑ": 9.6, "effective_density_of_valence_states_at_300_K_per_cm3": 7.4e+20, "valence_top_at": "Γ", "distance_to_the_next_valence_band_of_its_spin_eV": 0.87, "distance_to_the_valence_top_of_the_other_spin_eV": 2.24}, "structure": {"cell": {"a": 15.252, "b": 8.757, "c": 8.994, "beta": 124.4}, "sites": [["Rb", "2a", 0, 0, 0], ["Rb", "4e", 0.25, 0.25, 0], ["K", "2d", 0, 0.5, 0.5], ["K", "4f", 0.25, 0.25, 0.5], ["Cr", "2c", 0, 0, 0.5], ["Cl", "4i", 0.2318, 0, 0.7227], ["Cl", "4i", 0.2553, 0, 0.2649], ["Cl", "8j", 0.0034, 0.1984, 0.3117]], "relaxed_in": "r²SCAN+U+rVV10 (U = 1 eV on Cr)", "starting_structure": "a calculated one from the Alexandria database"}, "ground_state": {"method": "r²SCAN+U+rVV10", "program": "dft", "energy_above_hull_meV_per_atom": 45, "magnetic_order": "ferromagnetic", "kind_of_order_is_decided_in_this_method": false}, "notes_on_the_results": {"notes": ["Electrons, whose edge lies at the zone-boundary point k = (0.5, 0.5, −0.5): 5.30 mₑ along b, 8.52 along c and 1600 normal to the bc plane, with a harmonic mean of 9.78. Their density-of-states mass, that of one band with both spins which would hold as many carriers as all their valleys do, is 5.79 mₑ. At the edge's own wavevector, the next band of its spin lies 2.63 eV higher. Among the states within 0.1 eV of the edge, that vertical distance falls to about 1.13 eV. The other spin's edge lies about 1.34 eV higher.", "Holes, whose edge lies at Γ: 23.0 mₑ at 13° from a, 56 along b and 71 at 13° from the normal to the ab plane, with a harmonic mean of 39.8. Their density-of-states mass, that of one band with both spins which would hold as many carriers as all their valleys do, is 9.58 mₑ. At the edge's own wavevector, the next band of its spin lies 1.02 eV lower. Among the states within 0.1 eV of the edge, that vertical distance falls to about 0.87 eV. The other spin's edge lies about 2.24 eV lower.", "The gap of these bands, 1.72 eV, is well under HSE06's, 3.40, but HSE06 can overstate the gaps of such compounds, so either may be the nearer.", "The remaining notes are on the crystal's structure and ground state.", "The crystal's relaxation began in space group R-3m with 15 atoms in the primitive cell, and didn't keep that symmetry.", "The magnetic order is undecided, since the lowest states are too close to rank with confidence. The spins lie 8.8 Å or more apart and hardly couple, so they would be paramagnetic at all but the lowest temperatures."], "on_the_method": {"known_error": "We have no test on magnets or on bands as narrow as its electrons' and holes', whose masses depend strongly on the functional and the U, and whose real carriers often hop as small polarons."}}, "run_times": {"this_property": ["r²SCAN+U+rVV10 single point with band energies, 5 runs (15 atoms, 100 k-points, spin-polarised): from 23 s (bands at 37 k-points) to 86 s (bands at 320 k-points) on 16 vCPUs (Intel Xeon), summing to 4.8 min.", "BoltzTraP2, band interpolation and Boltzmann transport (15 atoms, 2 bands, 152 irreducible k-points): 3 s on 4 vCPUs (AMD EPYC).", "Together these used 78 vCPU-minutes."]}}